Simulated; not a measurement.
{"compound": "Sn3(Me)6S3", "formula": "C6H18S3Sn3", "g_per_mol": 542.5, "ligands_with_charges_guessed_from_their_bond_lengths": {"Me": "[CH3-], bound by 1 C", "S": "[S-2], bound by 1 S to 2 metal atoms"}, "crystal": "The start is a measured structure (at 150 K, Nanhai Singh et al., 2008, doi:10.1107/S1600536807063829; COD 2217279). As it's used here, it's in P2_1/c and is made of molecules, with 8 C6H18S3Sn3 in a primitive cell.", "method": "Plane-wave PAW DFT in VASP 6.6.1, at 520 eV, without spin–orbit coupling. rev-vdW-DF2 relaxed the crystal, with its cell and in its starting symmetry unless a mode at Γ proved clearly unstable, and the free molecule. r²SCAN-D4, r²SCAN+rVV10 and, in all but the dearest crystals, PBE0-D4 are single points on those structures. The compound is taken to stay this crystal and to evaporate whole: melting, other crystal forms, the loss of a ligand and decomposition weren't calculated, so a value doesn't show that it can be sublimed. Each molecule is in a cube that keeps it over 9 Å from its images, with a dipole correction. The crystal's k-mesh is 2×1×1 for its energies, in a primitive cell of 12.8×14.9×17.4 Å, and repeats over at least 10.5 Å for its relaxation. PBE0's exact exchange is cut off at 7 Å in both phases. No other size of molecule was tried in the vapour. Every method shares rev-vdW-DF2's harmonic vibrations. The crystal has no thermal expansion or disorder, which overstates the entropy of sublimation and the pressure. The gas is ideal, with one conformer and any mirror image. Above its melting point the real pressure is the liquid's, which is lower. The vibrations come from finite differences, of 0.007 Å in the gas and 0.007 Å in the crystal, in a cell of 240 atoms at one k-point, with Phonopy and no dipole–dipole correction. Imaginary modes count as real, and none as under 8 cm⁻¹. By our own approximation, each group that can turn has a weak further spring, so that its entropy tends to a free rotor's and doesn't grow without limit.", "known_errors": ["In a check against measurements, rev-vdW-DF2 met our marks for enthalpies and temperatures, but missed our mark for changes between like compounds. They're mostly halides, carbonyls, cyclopentadienyls and β-diketonates, with no amide or alkoxide. Some vibrations, single points and gases' shapes were redone after its first scores.", "On 69 measured crystals the enthalpy's mean error was 13% in rev-vdW-DF2, 13% in r²SCAN-D4, 19% in r²SCAN+rVV10 and 11% in PBE0-D4, with biases of +8%, +3%, +17% and +3%. Part of that is the measurements', as two of one compound differ by 13% on average, in the 39 that have several. In rev-vdW-DF2 the change between 92 like pairs was off by 14 kJ/mol (81% of its mean size), with the right sign in 40 of the 53 changes of 10 kJ/mol or more.", "On 29, the kelvins at which a measured pressure is reached were off by 8%, 12%, 8% and 12%, in that order of methods, and the pressures by a mean 1.0, 1.6, 1.0 and 1.7 powers of ten. For the 16 metal-organics, hypothetical packings included, log10 of the calculated pressure over the measured one averaged +1.2, +1.9, +0.1 and +2.4, and 9 M(acac)3's entropies of sublimation were 12 to 20% too high, which r²SCAN+rVV10's high enthalpies offset.", "Hypothetical packings were off by 24% in 25 enthalpies and 15% in 6 temperatures, in rev-vdW-DF2. The worst temperature, ZrBr4's, was off by -44%.", "A second DFT program, our DFT code, repeated 44 early crystals' static energies on the same structures. It differed by a mean 1.5% in r²SCAN+rVV10, but was always lower in rev-vdW-DF2: by 4 to 7% for compounds with carbon, and by up to 18% for halides.", "In small crystals, 680 eV (six tested) or finer grids (five) moved the static energies by 0.6% at most. Another 3 Å on the least vacuum and the mesh's least repeat (eleven) moved them by up to 0.3%, or 2% in SbI3. A larger cell for the vibrations moved six crystals' entropies by up to 1.6%, and their lowest optical modes by up to 7%, but in 39 whose first cell had forces of over 0.04 eV/Å it moved the entropy by up to 6%, and in 17 of those a low mode by 10 to 58%. ", "For a random 30 early molecules of over 35 atoms, a longer search of the gas's shapes, from another seed, gained at most 0.6 kJ/mol (0.3% of the static energy). "], "spin": {"net_unpaired_electrons": "0", "about": "No other spin of the crystal's own molecule was calculated. The monomer's spin was chosen separately."}, "sublimation": [{"change": "Sn3(Me)6S3, crystal → Sn3(Me)6S3, gas", "static_energy_kJ_per_mol": {"rev-vdW-DF2": 117.8, "r²SCAN-D4": 108.1, "r²SCAN+rVV10": 119.7, "PBE0-D4": 120.0, "range": "11.9 kJ/mol, 10% of their mean size"}, "enthalpy_at_298_K_kJ_per_mol": {"rev-vdW-DF2": 112.5, "r²SCAN-D4": 102.8, "r²SCAN+rVV10": 114.4, "PBE0-D4": 114.7, "range": "11.9 kJ/mol, 11% of their mean size"}, "entropy_at_298_K_and_1_bar_J_per_mol_K": 232, "zero_point_change_kJ_per_mol": -3.8}, {"change": "1/3 Sn3(Me)6S3, crystal → SnC2H6S (the monomer), gas", "static_energy_kJ_per_mol": {"rev-vdW-DF2": 205.8, "r²SCAN-D4": 216.6, "r²SCAN+rVV10": 223.4, "PBE0-D4": 226.7, "range": "20.9 kJ/mol, 10% of their mean size"}, "enthalpy_at_298_K_kJ_per_mol": {"rev-vdW-DF2": 199.4, "r²SCAN-D4": 210.2, "r²SCAN+rVV10": 217.0, "PBE0-D4": 220.3, "range": "20.9 kJ/mol, 10% of their mean size"}, "entropy_at_298_K_and_1_bar_J_per_mol_K": 196, "zero_point_change_kJ_per_mol": -5.2}], "vapour_pressure_over_the_crystal": {"°C": [25, 75, 125, 175], "log10_Pa": {"r²SCAN-D4": [-0.9, 1.7, 3.6, 5.0], "r²SCAN+rVV10": [-2.9, -0.1, 2.0, 3.7], "PBE0-D4": [-3.0, -0.1, 2.0, 3.6]}, "K_at_which_it_is_133_Pa_(1_Torr)": {"rev-vdW-DF2": 393, "r²SCAN-D4": 359, "r²SCAN+rVV10": 400, "PBE0-D4": 401, "range": "42 K, 11% of their mean size"}, "share_of_the_molecules_there": {"Sn3(Me)6S3": {"rev-vdW-DF2": 1.0, "r²SCAN-D4": 1.0, "r²SCAN+rVV10": 1.0, "PBE0-D4": 1.0}, "SnC2H6S (the monomer)": {"rev-vdW-DF2": 4.1e-14, "r²SCAN-D4": 3.4e-18, "r²SCAN+rVV10": 5.8e-16, "PBE0-D4": 2.6e-16}}}, "parts_of_the_first_static_energy_kJ_per_mol": {"parting_the_rigid_molecules_in_rev-vdW-DF2": 128.3, "their_relaxing_in_the_gas_in_rev-vdW-DF2": -10.5, "the_D4_term_of_r²SCAN-D4": 66.7, "the_D4_term_of_PBE0-D4": 123.6}, "in_rev-vdW-DF2": {"mean_bonds_Å": {"measured": {"Sn–S": 2.414, "Sn–C": 2.132}, "relaxed_crystal": {"Sn–S": 2.451, "Sn–C": 2.159}, "gas": {"Sn–S": 2.438, "Sn–C": 2.159}}, "crystal": {"density_g_per_cm3": 2.291, "short_contacts_between_molecules_Å": {"S···H": 2.71, "S···S": 3.43, "S···C": 3.46, "Sn···S": 3.53}, "lowest_optical_modes_at_Γ_cm-1": "1 16 18 19 19 20 22 25 25 26 27 28", "space_group": "P2_1/c", "hall_symbol": "-P 2ybc", "cell_Å_and_degrees": [14.918, 12.789, 18.906, 90.0, 119.291, 90.0], "fractional_sites": "Sn 0.4317 0.8918 0.3410; Sn 0.3498 0.7392 0.1487; Sn 0.3828 0.0376 0.1454; Sn 0.1194 0.3919 0.2148; Sn 0.0785 0.5493 0.3685; Sn 0.0994 0.2428 0.3783; S 0.4014 0.7115 0.2918; S 0.5218 0.9826 0.2810; S 0.2501 0.9011 0.1063; S 0.9867 0.4882 0.2269; S 0.1324 0.2143 0.2654; S 0.1922 0.4028 0.4452; C 0.2909 0.9672 0.3184; C 0.5422 0.8780 0.4688; C 0.4805 0.7533 0.1291; C 0.2374 0.6209 0.0797; C 0.4470 0.0266 0.0652; C 0.3124 0.1766 0.1614; C 0.0549 0.3752 0.0851; C 0.2684 0.4637 0.2792; C 0.1799 0.6778 0.3811; C 0.9737 0.5751 0.4144; C 0.1808 0.1180 0.4627; C 0.9380 0.2587 0.3403; H 0.2583 0.9237 0.3506; H 0.2368 0.9658 0.2529; H 0.3066 0.0484 0.3401; H 0.5854 0.9515 0.4901; H 0.5955 0.8133 0.4785; H 0.5012 0.8625 0.5027; H 0.5189 0.6770 0.1411; H 0.5331 0.8124 0.1709; H 0.4532 0.7777 0.0660; H 0.2220 0.6228 0.0165; H 0.1664 0.6381 0.0815; H 0.2676 0.5440 0.1063; H 0.4412 0.1033 0.0372; H 0.4019 0.9688 0.0180; H 0.5278 0.0027 0.1006; H 0.3624 0.2442 0.1703; H 0.3021 0.1659 0.2147; H 0.2374 0.1855 0.1065; H 0.0510 0.4525 0.0583; H 0.9774 0.3419 0.0598; H 0.1038 0.3231 0.0723; H 0.3195 0.4251 0.2607; H 0.2962 0.4515 0.3442; H 0.2642 0.5476 0.2654; H 0.1329 0.7481 0.3537; H 0.2247 0.6592 0.3508; H 0.2313 0.6893 0.4465; H 0.0200 0.5812 0.4806; H 0.9194 0.5096 0.3975; H 0.9315 0.6478 0.3882; H 0.2329 0.1497 0.5233; H 0.2248 0.0754 0.4394; H 0.1247 0.0651 0.4654; H 0.9005 0.1827 0.3173; H 0.9042 0.3180 0.2923; H 0.9300 0.2834 0.3927"}, "gas": {"Sn3(Me)6S3": {"search": "The learned potential OrbMol-v2 relaxed 16 shaken starts, with any groups turned, and no other isomer tried. DFT relaxed the shape that it has in the crystal's start, and the potential's lowest. They ended within 0.3 kJ/mol.", "ligand_atoms_at_bonding_distance": "Sn has 2 C and 2 S (×3)", "dipole_D": 1.54, "symmetry_within_0.3_Å": {"symmetry_number": 2, "is_chiral": true}, "lowest_modes_cm-1": "43 48 60 62 66 69 69 76 82 95 96 96", "structure_Å": "Sn -1.868 -0.831 0.704; Sn 1.140 -1.037 -1.517; Sn 0.745 1.912 0.832; S -0.888 -2.279 -0.992; S -0.127 0.067 2.162; S 0.684 1.361 -1.540; C -2.985 0.758 -0.242; C -3.046 -2.123 1.968; C 2.688 -1.520 -0.089; C 1.619 -1.536 -3.560; C 2.778 2.184 1.508; C -0.498 3.666 1.037; H -2.321 1.290 -0.934; H -3.372 1.440 0.527; H -3.820 0.311 -0.799; H -2.378 -2.837 2.465; H -3.773 -2.667 1.352; H -3.571 -1.520 2.720; H 3.578 -0.911 -0.297; H 2.933 -2.586 -0.191; H 2.309 -1.321 0.921; H 2.566 -1.057 -3.841; H 0.814 -1.176 -4.211; H 1.710 -2.626 -3.654; H 2.773 2.512 2.556; H 3.267 2.942 0.882; H 3.314 1.231 1.424; H -0.594 3.916 2.102; H -1.488 3.454 0.614; H -0.039 4.504 0.496"}, "SnC2H6S (the monomer)": {"search": "The learned potential OrbMol-v2 relaxed 24 shaken starts, with its groups turned and its ligands swung about the metal. DFT relaxed the shape that it has in the crystal's start, and the potential's lowest. The first ended lower, by 0.7 kJ/mol.", "net_unpaired_electrons": 0, "ligand_atoms_at_bonding_distance": "Sn has 2 C and 1 S", "dipole_D": 4.85, "symmetry_within_0.3_Å": {"symmetry_number": 2}, "lowest_modes_cm-1": "49 57 104 116 122 436 492 493 666 699 710 778", "structure_Å": "Sn 0.077 -0.102 -0.134; S -0.855 1.134 1.478; C 1.780 0.515 -1.323; C -0.602 -2.077 -0.713; H 2.598 -0.205 -1.182; H 2.094 1.514 -1.002; H 1.493 0.528 -2.383; H -0.889 -2.062 -1.774; H -1.461 -2.353 -0.092; H 0.216 -2.795 -0.573"}}}, "run_times": ["r²SCAN single point on a molecule, to choose its spin, in VASP, 2 runs (10 to 30 atoms): 40 to 54 s each on 16 vCPUs (AMD EPYC).", "rev-vdW-DF2 relaxation of a crystal and its cell in VASP (240 atoms): 1,536 s on 32 vCPUs (AMD EPYC).", "rev-vdW-DF2 force constants of a crystal by finite differences in VASP, 18 runs (240 atoms): 2,472 to 4,892 s each on 32 vCPUs (AMD EPYC, Intel Xeon).", "phonons and free energies from the force constants, in Phonopy (240 atoms): 8 s on 4 vCPUs (AMD EPYC).", "single points on a crystal, up to r²SCAN+rVV10, in VASP (240 atoms): 1,138 s on 32 vCPUs (AMD EPYC).", "single points on a crystal, up to PBE0, in VASP (240 atoms): 3,698 s on 32 vCPUs (AMD EPYC).", "rev-vdW-DF2 single point on a molecule in its crystal's shape, in VASP, 2 runs (30 atoms): 104 to 110 s each on 16 vCPUs (AMD EPYC, Intel Xeon).", "a search of a molecule's shapes, with the learned potential OrbMol-v2, 2 runs (10 to 30 atoms): 22 to 25 s each on 8 vCPUs (AMD EPYC).", "rev-vdW-DF2 relaxation of a molecule in VASP, 4 runs (10 to 30 atoms): 141 to 497 s each on 16 vCPUs (AMD EPYC, Intel Xeon).", "rev-vdW-DF2 force constants of a molecule by finite differences in VASP, 3 runs (10 to 30 atoms): 746 to 2,973 s each on 16 vCPUs (AMD EPYC, Intel Xeon).", "single points on a molecule, up to r²SCAN+rVV10, in VASP, 2 runs (10 to 30 atoms): 155 to 353 s each on 16 vCPUs (AMD EPYC).", "single points on a molecule, up to PBE0, in VASP, 2 runs (10 to 30 atoms): 144 to 232 s each on 16 vCPUs (AMD EPYC)."]}